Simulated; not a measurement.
{"formula": "CaMg2TeO6", "space_group": "R3", "property": "electric field gradients and quadrupole couplings", "method": {"name": "r²SCAN", "program": "dft", "known_error": "In our tests on 74 crystals, 83 quadrupole couplings of various elements lay typically 10% from the measured ones, and within 25% four times in five, though small ones can be far off."}, "notes": ["The gradients are for atoms at rest. Vzz is the tensor's principal value of largest size. A coupling is the size of eQVzz/h, for the isotope's tabulated quadrupole moment Q (Stone, IAEA, INDC(NDS)-0833, 2021). A site's number counts its element's sites in the structure's order.", "Spin–orbit coupling is left out, which can move the gradients at and beside Te. In our tests it moved some heavy elements' by next to nothing, and Bi's in Bi₂Se₃ by over half.", "The remaining notes are on the crystal's structure and ground state.", "The gap in r²SCAN is typically 20 to 30% too narrow, by our tests."], "values": {"sites": {"Ca": {"Vzz_1e21_V_per_m2": 2.14, "asymmetry": 0.0, "isotope": "43Ca", "quadrupole_coupling_size_MHz": 2.11, "highest_NQR_line_MHz": 0.452}, "Mg1": {"Vzz_1e21_V_per_m2": 1.29, "asymmetry": 0.0, "Vzz_axis": "along c", "isotope": "25Mg", "quadrupole_coupling_size_MHz": 6.2, "highest_NQR_line_MHz": 1.86}, "Mg2": {"Vzz_1e21_V_per_m2": 0.21, "asymmetry": 0.0, "Vzz_axis": "along c", "isotope": "25Mg", "quadrupole_coupling_size_MHz": 0.996, "highest_NQR_line_MHz": 0.299}, "Te": {"Vzz_1e21_V_per_m2": -0.3, "asymmetry": 0.0}, "O1": {"Vzz_1e21_V_per_m2": 11.9, "asymmetry": 0.27, "isotope": "17O", "quadrupole_coupling_size_MHz": 7.34, "highest_NQR_line_MHz": 2.17}, "O2": {"Vzz_1e21_V_per_m2": 9.83, "asymmetry": 0.32, "isotope": "17O", "quadrupole_coupling_size_MHz": 6.09, "highest_NQR_line_MHz": 1.79}}}, "structure": {"cell": {"a": 5.295, "c": 14.387}, "sites": [["Ca", "3a", 0, 0, 0], ["Mg", "3a", 0, 0, 0.2115], ["Mg", "3a", 0, 0, 0.7214], ["Te", "3a", 0, 0, 0.5185], ["O", "9b", 0.0248, 0.3436, 0.1175], ["O", "9b", 0.0714, 0.7004, 0.272]], "relaxed_in": "r²SCAN", "starting_structure": "a calculated one from the Alexandria database"}, "ground_state": {"method": "r²SCAN", "program": "dft", "energy_above_hull_meV_per_atom": 49, "magnetic_order": "none"}, "run_times": {"this_property": ["r²SCAN single point with electric field gradients (10 atoms, 7×7×7 k-mesh): 12 s on 4 vCPUs (AMD EPYC)."]}}